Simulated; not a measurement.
{"what": "The passage of one B atom through monolayer h-BN with a single B vacancy.", "series": ["Non-metal atoms through monolayer h-BN with a single B vacancy (the atom changes)", "B atoms through openings in monolayer h-BN (the opening changes)"], "method": "Plane-wave PAW DFT in VASP 6.6.1, with Gaussian smearing of 0.01 eV, and a correction of the energy for the cell's dipole. Structures, and every value that names no other method, are from r²SCAN+rVV10 on Γ alone, at its own lattice constant. Structures, paths and vibrations are on quicker settings (450 eV, coarser grids and softer datasets), and the values under energies are single points at 500 eV. At each minimum and top the next lower total moment was tried too. So was the next higher, if the free guest and the empty sheet have that much, if moments were opposed, or if the gap for turning a spin was under 1.2 eV. Where a low-lying state had two or more unpaired electrons on separate atoms, one start with those opposed was tried as well. The values of HSE06+D3(BJ), rev-vdW-DF2, RPBE+D3(0) are single points at those structures, from r²SCAN+rVV10's lowest spin state and any of another total within 0.4 eV, and not their own minima or saddles. D3 is added by the library dftd3, with no three-body term. The periodic cell is neutral, with one guest, and the sheet free-standing, with no substrate or field. Spin is collinear, with no spin–orbit coupling. Energies are static, with no zero-point or thermal terms, except where they say so.", "search": "The learned potential PET-MAD-S 1.6 proposed the structures: it dropped the atom on up to ten spots of each face (or of one, where they're alike) and put it at 16 random places in the sheet, all within 2.3 Å of the defect's middle. The minima and tops given here were then relaxed in r²SCAN+rVV10, with every atom free and the cell fixed, by our own optimiser. A hop's images were roughly relaxed across it, each with a spring to its proposed place, and its saddle was then converged with no spring. A saddle's order was tested only in the guest's own vibrations. The atom was also dropped into the widest channel in r²SCAN+rVV10 itself, and straight over the potential's best landing if that lay within the sheet and no other drop had reached it. The path is the lowest over all those hops, which may be joined through copies by symmetry. Hops that looked far lower than the highest weren't climbed. No path was tried on which the atom stays behind in place of one of the sheet's, or carries one away, so a lower route may exist.", "lab_check": "This kind missed its only measured barrier: r²SCAN+rVV10 gives 4.2 eV for H through flat graphene, four times the 1.0 eV that one lab infers for it (Sun et al., arXiv:1912.09220), perhaps of another process. H's binding to graphene is within 3% of a value inferred from its lifetime on graphite, and Si's bond in graphene's vacancy within 4% of its imaged length. Six of seven observed sites or moments are right. The exception is H on h-BN, which is seen on B in a thin film, and here rests unbonded. Nothing is checked for the chalcogenides, or for a barrier at a defect.", "known_errors": "The search can miss a lower path or minimum. Two random cases that were searched again, harder and from another seed, gave the same within 1 meV, which is too few to say how often. The cell's size is still untested for atoms. The other functionals are at the main one's lattice constant, so part of their spread is strain. In graphene and h-BN, RPBE gains about 0.8 eV for each Å by which the sheet's bonds lengthen in all, which can be most of a low barrier, and rev-vdW-DF2 a third of that. ", "definitions": "A minimum counts if the guest has pulled none of the sheet's atoms from its place and lies within 3.1 Å of the defect's axis, or else only where no other was found. A landing is the lowest such one that an atom dropped from that side relaxed into, which can lie within the sheet, or any lower one on the paths at over 0.5 Å from the middle on that side, if the way from there has the same top. A barrier is the path's top over that landing, so it leaves out the energy to get away again afterwards. The binding energy is the free atom's and the empty sheet's, less that of the deepest minimum that counts, which needn't lie on the path. A height is over the sheet's middle plane, as that lies about the atom. ", "empty_sheet": {"cell": "N36B35", "lattice_constant_A": 2.498, "faces_are_alike": true, "widest_straight_channel_radius_to_the_nuclei_A": 1.55, "buckling_A": 0.58, "cell_moment_muB": {"r²SCAN+rVV10": 1.0, "HSE06+D3(BJ)": 1.0, "rev-vdW-DF2": 1.0, "RPBE+D3(0)": 1.0}, "largest_opposed_moments_in_the_atoms'_spheres_muB": {"r²SCAN+rVV10": [0.61, -0.55], "HSE06+D3(BJ)": [0.62, -0.57], "rev-vdW-DF2": [0.52, -0.38], "RPBE+D3(0)": [0.53, -0.42]}, "gap_between_the_cells_levels_at_Γ_eV": {"r²SCAN+rVV10": 1.27, "HSE06+D3(BJ)": 2.17}, "about": "It was relaxed from the lowest form that an earlier search, in our DFT code, had found from starts near the plain cut. One whose atoms have hopped to other sites could be lower.", "largest_move_as_the_opening_relaxed_A": 0.33}, "free_atom_moment_muB": {"r²SCAN+rVV10": 1.0, "HSE06+D3(BJ)": 1.0, "rev-vdW-DF2": 1.0, "RPBE+D3(0)": 1.0}, "outcome": "From above the atom relaxes as far as it does from below, so no barrier was found on the way in. What holds it back is the depth of its minimum. In r²SCAN+rVV10 the opening holds the atom 15.7 eV more tightly than the perfect sheet's face does, so getting away costs more than passing. The guest is one of the sheet's own elements, so it can fill an empty site, or change places with one of the sheet's atoms. Only its own passage was searched, and such an exchange may be far easier, so no rate is given.", "energies": {"barrier_from_above_eV": {"r²SCAN+rVV10": 0.0}, "binding_energy_eV": {"r²SCAN+rVV10": 16.31, "HSE06+D3(BJ)": 16.81, "rev-vdW-DF2": 16.22, "RPBE+D3(0)": 15.66}, "deepest_minimum_over_an_adatom_on_the_perfect_sheet_eV": {"r²SCAN+rVV10": -15.67, "HSE06+D3(BJ)": -16.22, "rev-vdW-DF2": -15.56, "RPBE+D3(0)": -15.09}}, "agreement": {"binding_energy": "The 4 functionals span 1.15 eV (7% of r²SCAN+rVV10's value), and agree on the sign."}, "landing_from_above": {"height_A": 0.0, "nearest_neighbours_A": {"N": [1.44, 1.44, 1.44]}, "moment_in_the_guest's_paw_sphere_muB": 0.0, "guest_bader_charge_e": 2.26, "largest_move_of_a_sheet_atom_A": 0.34, "cell_moment_muB": 0, "gap_between_the_cells_levels_at_Γ_eV": {"r²SCAN+rVV10": 5.18, "HSE06+D3(BJ)": 5.65}}, "structures": {"about": "Cartesian positions in Å, from r²SCAN+rVV10, of the guest and then of 24 of the sheet's atoms about its way.", "cell": [[14.99, 0.0, 0.0], [-7.495, 12.982, 0.0], [0.0, 0.0, 14.0]], "empty": ["N 1.34 -0.77 -0.01", "B -1.26 2.15 0.11", "N 0.02 1.58 0.28", "N -1.25 3.61 0.11", "B 1.22 -2.18 0.00", "N 2.49 -2.88 0.02", "B 2.49 0.03 -0.01", "N 3.75 -0.72 -0.02", "B 1.28 2.18 0.11", "N 2.52 1.46 0.01", "B 0.00 4.33 0.10", "N 1.26 3.63 0.10", "B 3.74 -2.16 0.00", "B 3.76 2.18 -0.01", "N -3.75 -0.73 -0.11", "B -3.75 -2.17 -0.10", "N -2.51 -2.90 -0.10", "B -2.50 0.01 -0.12", "N -1.36 -0.81 -0.30", "B -3.75 2.16 0.00", "N -2.50 1.44 -0.01", "B 0.00 -4.34 0.01", "B -1.25 -2.20 -0.12", "N -0.01 -2.91 -0.02"], "landing_from_above": ["B 0.00 0.00 0.00", "N 1.25 -0.72 -0.01", "B -1.25 2.16 0.01", "N 0.00 1.44 0.01", "N -1.25 3.61 0.01", "B 1.25 -2.16 -0.01", "N 2.50 -2.88 -0.01", "B 2.50 0.00 -0.01", "N 3.75 -0.72 -0.01", "B 1.25 2.16 0.00", "N 2.50 1.44 -0.01", "B 0.00 4.33 0.01", "N 1.25 3.61 0.00", "B 3.75 -2.16 -0.01", "B 3.75 2.16 -0.01", "N -3.75 -0.72 0.02", "B -3.75 -2.16 0.01", "N -2.50 -2.88 0.00", "B -2.50 0.00 0.01", "N -1.25 -0.72 0.01", "B -3.75 2.16 0.01", "N -2.50 1.44 0.02", "B 0.00 -4.33 -0.01", "B -1.25 -2.16 0.00", "N 0.00 -2.88 -0.01"]}, "run_times": ["r²SCAN+rVV10 relaxations of the perfect sheet's unit in VASP, at eight lattice constants (2 atoms): 412 s on 8 vCPUs (AMD EPYC).", "r²SCAN+rVV10 relaxation in VASP, with any trials of other spin states, 5 runs (71 to 72 atoms): 1,099 to 9,905 s each on 16 vCPUs (AMD EPYC, Intel Xeon).", "a search for resting places and paths, by the learned potential PET-MAD-S 1.6 (72 atoms): 150 s on 8 vCPUs (AMD EPYC).", "single points in VASP, with any trials of other spin states, by r²SCAN+rVV10, rev-vdW-DF2, RPBE+D3(0), 2 runs (71 to 72 atoms): 844 to 1,707 s each on 16 vCPUs (AMD EPYC, Intel Xeon).", "single points in VASP, with any trials of other spin states, by r²SCAN+rVV10, HSE06+D3(BJ), 2 runs (71 to 72 atoms): 342 to 922 s each on 32 vCPUs (AMD EPYC).", "single points in VASP, with any trials of other spin states, by r²SCAN+rVV10, rev-vdW-DF2, RPBE+D3(0) (1 atoms): 561 s on 8 vCPUs (AMD EPYC).", "single points in VASP, with any trials of other spin states, by r²SCAN+rVV10, HSE06+D3(BJ) (1 atoms): 207 s on 8 vCPUs (AMD EPYC).", "single points in VASP, with any trials of other spin states, by r²SCAN+rVV10 (1 atoms): 112 s on 8 vCPUs (AMD EPYC)."]}